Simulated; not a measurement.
{"formula": "LiLa4RhO8", "space_group": "Cmmm", "property": "a calculation that gave no result", "of": {"calculation": "magnetocrystalline anisotropy", "settings": {"functional": "r2SCAN", "self-consistent": false}}, "method": {"name": "magnetocrystalline anisotropy, for the crystal as relaxed in r²SCAN", "program": "dft"}, "notes": ["The remaining notes are on the crystal's structure and ground state.", "r²SCAN can choose the wrong magnetic order, or give one to a crystal that really has none."], "caution": "The crystal's structure or ground state is in some doubt; see the notes after the results.", "structure": {"cell": {"a": 5.746, "b": 12.536, "c": 5.697}, "sites": [["Li", "2a", 0, 0, 0], ["La", "4i", 0, 0.3517, 0], ["La", "4j", 0, 0.1503, 0.5], ["Rh", "2c", 0.5, 0, 0.5], ["O", "8m", 0.25, 0.25, 0.2477], ["O", "8o", 0.2548, 0, 0.2592]], "relaxed_in": "r²SCAN", "starting_structure": "a calculated one, made by putting other elements into a structure from the Materials Project or the Crystallography Open Database and relaxing it with the learned potential PET-OMat"}, "ground_state": {"method": "r²SCAN", "program": "dft", "energy_above_hull_meV_per_atom": 17, "magnetic_order": "antiferromagnetic"}, "notes_on_the_results": {"notes": ["The anisotropy is not settled, since second variation couldn't be solved, and self-consistent runs alone aren't made for an order of so low a symmetry. The finest k-mesh has 36 points, with a smearing of 0.05 eV.", "The remaining notes are on the crystal's structure and ground state.", "The crystal lies 17 meV per atom above another structure of this formula, one built by analogy with a form of LiLa₄NiO₈, in space group Cmmm too but with its atoms arranged differently.", "Without a U, the gap in r²SCAN of a compound with moments on an open d shell can be several times too narrow.", "The ground state leaves out spin–orbit coupling, which is strong on Rh, and can change or remove the moments, and with them the order and any gap."]}, "run_times": {"this_calculation": ["r²SCAN single point with force-theorem magnetic anisotropy, stopped by an error (28 atoms, 36 k-points, spin-polarised): 72 s on 16 vCPUs (Intel Xeon).", "r²SCAN single point (28 atoms, 36 k-points, spin-polarised): 27 s on 16 vCPUs (Intel Xeon).", "pymatgen, Ewald sums of magnetic dipoles: 1 s on 4 vCPUs (Intel Xeon).", "Together these used 26 vCPU-minutes."]}}